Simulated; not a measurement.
{"formula": "K2AgLaCl6", "space_group": "P2_1/c", "property": "refractive index and optical absorption", "method": {"name": "r²SCAN+rVV10 by independent particles, moved to HSE06's gap, without excitons, local fields, phonons or spin–orbit coupling", "program": "dft", "known_error": "In our tests on 54 crystals with direct gaps over 1.2 eV, it missed the refractive index measured below the gap by 3% on average, while Abbe numbers were about a quarter too high, and absorption near the edge was often only half the measured."}, "notes": ["r²SCAN+rVV10 misplaces the f levels of La, so the transitions from or to them are unreliable.", "The onsets rest on HSE06's gap, which is too narrow in such halides, and leave out excitons, which lower a real edge and so take back part of that error. In our tests on five, that gap lay from 1.5 eV under the measured edge of absorption to 0.3 above it.", "Coordinates of k are in the reciprocal axes of the conventional cell.", "The remaining notes are on the crystal's structure and ground state.", "r²SCAN+rVV10 puts Cu's and Ag's filled d levels too high, so such a compound's gap is typically 1 to 2 eV too narrow, and can close."], "values": {"refractive_index_at_long_wavelengths": 1.71, "electronic_permittivity": 2.94, "refractive_index_at_589_nm": 1.74, "refractive_index_at_589_nm_by_polarisation": {"at 25° from c": 1.73, "at 58° from a": 1.74, "along b": 1.74}, "birefringence_at_long_wavelengths": 0.011, "birefringence_at_589_nm": 0.012, "abbe_number": 40, "onset_of_direct_absorption_at_1_per_μm_eV": 5.39, "onset_above_band_gap_eV": 0.27, "onset_of_direct_absorption_at_10_per_μm_eV": 5.54, "direct_absorption_at_589_nm_per_μm": 0, "efficiency_of_an_ideal_solar_cell_0.5_μm_thick_by_direct_absorption_percent": 0.0}, "structure": {"cell": {"a": 7.13, "b": 7.719, "c": 12.344, "beta": 122.95}, "sites": [["K", "4e", 0.2114, 0.0857, 0.7457], ["Ag", "2a", 0, 0, 0], ["La", "2d", 0.5, 0, 0.5], ["Cl", "4e", 0.1258, 0.1914, 0.443], ["Cl", "4e", 0.256, 0.6942, 0.4413], ["Cl", "4e", 0.3641, 0.0365, 0.2436]], "relaxed_in": "r²SCAN+rVV10", "starting_structure": "a calculated one from the Alexandria database"}, "ground_state": {"method": "r²SCAN+rVV10", "program": "dft", "energy_above_hull_meV_per_atom": 60, "magnetic_order": "none"}, "notes_on_the_results": {"notes": ["Every transition is moved up by 1.29 eV, which makes the least direct gap 5.27 eV, as in HSE06. The band gap in HSE06 is 5.11 eV, and without phonons nothing is absorbed between the two.", "The transition across r²SCAN+rVV10's least direct gap, at the zone-boundary point k = (0, 0.5, 0.5), is forbidden or nearly so: its Kane energy 2|p|²/m is under 0.01 eV. The first transition at that point whose mean Kane energy is 1 eV or more lies 0.80 eV higher.", "The polarisations' onsets lie close together: their spread, from where one reaches 1 per μm to where all do, is 0.02 eV.", "Up to 12 eV, the mean ε₂, smoothed by 0.1 eV, has peaks of 1.1 at 6.0 eV, 4.8 at 7.7 eV and 3.8 at 10.7 eV."]}, "run_times": {"this_property": ["HSE06 single point with band energies (20 atoms, 12 k-points, bands at 9 k-points): 32 s on 16 vCPUs (Intel Xeon).", "r²SCAN+rVV10 single point with independent-particle optics (20 atoms, 36 k-points, 215 bands, k·p interpolation between the k-points): 42 s on 16 vCPUs (Intel Xeon).", "r²SCAN+rVV10 single point with independent-particle optics (20 atoms, 36 k-points, 1 k-point for the optics, 73 empty bands): 42 s on 16 vCPUs (Intel Xeon).", "Together these used 31 vCPU-minutes."]}}